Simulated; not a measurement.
{"formula": "La3Ag4Zn4", "space_group": "Immm", "property": "electric field gradients and quadrupole couplings", "method": {"name": "r²SCAN", "program": "dft", "known_error": "In our tests on 74 crystals, 83 quadrupole couplings of various elements lay typically 10% from the measured ones, and within 25% four times in five, though small ones can be far off."}, "notes": ["The gradients are for atoms at rest. Vzz is the tensor's principal value of largest size. A coupling is the size of eQVzz/h, for the isotope's tabulated quadrupole moment Q (Stone, IAEA, INDC(NDS)-0833, 2021). A site's number counts its element's sites in the structure's order."], "caution": "Some of these results are doubtful; see the notes after them.", "values": {"sites": {"La1": {"Vzz_1e21_V_per_m2": -1.72, "asymmetry": 0.38, "Vzz_axis": "along a", "isotope": "139La", "quadrupole_coupling_size_MHz": 8.58, "highest_NQR_line_MHz": 1.81}, "La2": {"Vzz_1e21_V_per_m2": -0.74, "asymmetry": 0.05, "Vzz_axis": "along c", "isotope": "139La", "quadrupole_coupling_size_MHz": 3.7, "highest_NQR_line_MHz": 0.793}, "Ag1": {"Vzz_1e21_V_per_m2": 4.41, "asymmetry": 0.31}, "Ag2": {"Vzz_1e21_V_per_m2": 14.4, "asymmetry": 0.0}, "Zn1": {"Vzz_1e21_V_per_m2": 6.83, "asymmetry": 0.03, "isotope": "67Zn", "quadrupole_coupling_size_MHz": 20.2, "highest_NQR_line_MHz": 6.04}, "Zn2": {"Vzz_1e21_V_per_m2": 2.55, "asymmetry": 0.3, "isotope": "67Zn", "quadrupole_coupling_size_MHz": 7.51, "highest_NQR_line_MHz": 2.22}}}, "structure": {"cell": {"a": 3.96, "b": 4.566, "c": 27.499}, "sites": [["La", "2a", 0, 0, 0], ["La", "4j", 0.5, 0, 0.3539], ["Ag", "4i", 0, 0, 0.2546], ["Ag", "4j", 0.5, 0, 0.0962], ["Zn", "4i", 0, 0, 0.4529], ["Zn", "4j", 0.5, 0, 0.1925]], "relaxed_in": "r²SCAN", "starting_structure": "a calculated one from the Alexandria database"}, "ground_state": {"method": "r²SCAN", "program": "dft", "energy_above_hull_meV_per_atom": 38, "magnetic_order": "none"}, "notes_on_the_results": {"notes": ["At La1, a coarser mesh of k-points changes the gradient by 9%.", "At La2, a coarser mesh of k-points changes the gradient by 16%.", "At Ag1, Ag2, Zn1 and Zn2, a coarser mesh of k-points may change the gradient by up to a quarter, or by 0.04 × 10²¹ V/m² where it is small."]}, "run_times": {"this_property": ["r²SCAN single point with electric field gradients, 2 runs (11 atoms): 20 s (392 k-points) and 22 s (784 k-points) on 16 vCPUs (AMD EPYC)."]}}